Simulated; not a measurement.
{"formula": "Ra2CoF6", "space_group": "I4/mmm", "property": "orbital make-up of the electronic states", "method": {"name": "r²SCAN+U (U = 2.3 eV on Co), with Löwdin's projections of the states", "program": "our DFT code", "known_error": "In our tests on eleven compounds of Cr to Ni, VASP's U, which acts on other orbitals than our DFT code's, gave the d states 1 to 9 points more of the valence edge, in one made the lowest empty state another band's, and moved the d states' centre up by up to 0.4 eV and the anion's p down by up to 0.6 in the five where those were compared, while another choice of orbitals often changes a share by 10 to 60% of itself."}, "notes": ["Our DFT code projects the states on free atoms' orbitals, made orthogonal by Löwdin's method, and our own script averages over energy, so counts and shares are approximate.", "A shell's centre is the mean energy of the middle 80% of its filled states, over all its element's atoms, and its marks are the means around their 10% and 90% points. Its count includes its share of the bonds, so a formally empty shell has one too.", "What a shell has below the lowest energy that is counted, as in the 2s bands of N, O and F, is left out, so its count can be short.", "Energies are from the valence-band top, and states are counted down to −12 eV. A shell may have gaps between its marks, so its centre is a mean and needn't be a level. Weight in a distant band can pull a mark far out, and the centre too.", "The U lowers the filled states of the shell that it acts on and raises the empty ones, so these figures depend on its size.", "The shares of the highest filled and the lowest empty state are means over any states that are degenerate with them. Those within 0.3 eV can differ, since a flatter band nearby can outweigh that state.", "The rest of the states lies in shells that aren't named, such as most elements' outer s, or in no orbital, as between the atoms. Most metals' empty p shells aren't projected on, so their neighbours' counts and shares take in part of that weight.", "The empty d shell of Ra is projected on for the shares, and not for the counts.", "The d shell of Ra is wide enough to take in part of the neighbours' states, so its weight in the filled states can be too high.", "The values leave out spin–orbit coupling.", "The remaining notes are on the crystal's structure and ground state.", "Nearly all the compounds of Ra from which the hull is built are copies of like elements' compounds, so a missing competing phase is likelier than usual.", "In our tests on five chlorides and bromides, the gap in r²SCAN with a U was up to 1.5 eV too narrow. We have tested no fluoride, whose gap may be several eV too narrow.", "r²SCAN+U can choose the wrong magnetic order, or give one to a crystal that really has none."], "caution": "The crystal's structure or ground state is in some doubt; see the notes after the results.", "structure": {"cell": {"a": 4.186, "c": 16.465}, "sites": [["Ra", "4e", 0, 0, 0.3516], ["Co", "2a", 0, 0, 0], ["F", "4c", 0, 0.5, 0], ["F", "4d", 0, 0.5, 0.25], ["F", "4e", 0, 0, 0.119]], "relaxed_in": "r²SCAN+U (U = 2.3 eV on Co)", "starting_structure": "a calculated one, made by putting other elements into a structure from the Materials Project or the Crystallography Open Database, with its cell estimated from like compounds, by learned potentials and a fit to DFT's volumes"}, "values": {"filled_shells": {"Co 3d": {"electrons_per_atom": 7.2, "centre_eV": -2.21, "lower_mark_eV": -5.2, "upper_mark_eV": -0.1}, "F 2p": {"electrons_per_atom": 5.8, "centre_eV": -3.19, "lower_mark_eV": -5.1, "upper_mark_eV": -2.0}}, "shares_within_0.3_eV_of_the_valence_band_top_percent": {"Co 3d": 85, "F 2p": 14}, "shares_within_0.3_eV_of_the_conduction_band_bottom_percent": {"Co 3d": 95, "F 2p": 4, "the rest": 1}, "shares_of_the_highest_filled_state_percent": {"Co 3d": 83, "F 2p": 17}, "shares_of_the_lowest_empty_state_percent": {"Co 3d": 95, "F 2p": 3, "the rest": 1}}, "ground_state": {"method": "r²SCAN+U", "program": "our DFT code", "energy_above_hull_meV_per_atom": 0, "magnetic_order": "antiferromagnetic"}, "notes_on_the_results": {"notes": ["The remaining notes are on the crystal's structure and ground state.", "The electrons with a U may settle in several states, and this is the lowest that a search found in this cell."]}, "run_times": {"this_property": ["Our DFT code, r²SCAN+U single point with density of states, 2 runs (18 atoms, 75 k-points, 700-point k-mesh for the density of states, spin-polarised): 1.8 to 2.0 min each on 16 vCPUs (Intel Xeon).", "Of these, the runs added for the analysis of the shells (methods run: r²SCAN+U) used 32 vCPU-minutes.", "Of these, the runs added for the analysis of the band edges (methods run: r²SCAN+U) used 29 vCPU-minutes.", "A calculation may also rest on runs that weren't added for it."]}}